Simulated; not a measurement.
{"formula": "PrSmCl3", "space_group": "C2/m", "property": "refractive index and optical absorption", "method": {"name": "r²SCAN+rVV10 by independent particles, moved to HSE06's gap, without excitons, local fields, phonons or spin–orbit coupling", "program": "our DFT code", "known_error": "We have no test with 4f electrons held in the core, and in our tests on 54 other crystals with direct gaps over 1.2 eV, it missed the refractive index measured below the gap by 3% on average."}, "notes": ["The 4f electrons of Pr and Sm are held in the core, so every transition from or to them is missing, and the real crystal can absorb light below these onsets.", "The onsets share the error of HSE06's gap. In our tests on six semiconductors with 4f electrons in the core, HSE06's gap was narrower than the measured one, mostly an edge of absorption, by 0.35 eV on average and by up to 0.6.", "Coordinates of k are in the reciprocal axes of the conventional cell.", "The remaining notes are on the crystal's structure and ground state.", "Pr and Sm are calculated as trivalent, with their 4f electrons held in the core, so those moments and levels are left out. Their PAW files are pslibrary's, regenerated with an added f projector that was set by agreement with VASP.", "Sm's empty 4f level may really lie below the conduction band, and narrow the gap. Sm is really divalent in salts such as its diiodide, but is held trivalent here. This crystal's salt-forming anions can't take three electrons from each Sm, so it may really hold Sm²⁺, with another gap, volume and energy, or lie above a mixture that does."], "values": {"refractive_index_at_long_wavelengths": 2.81, "electronic_permittivity": 7.92, "refractive_index_at_589_nm": 2.11, "refractive_index_at_589_nm_by_polarisation": {"along b": 1.61, "at 16° from a": 1.94, "at 43° from c": 2.92}, "birefringence_at_long_wavelengths": 0.287, "birefringence_at_589_nm": 1.308, "abbe_number": null, "onset_of_direct_absorption_at_1_per_μm_eV": 1.12, "onset_above_band_gap_eV": 0.04, "onset_of_direct_absorption_at_10_per_μm_eV": 1.36, "direct_absorption_at_589_nm_per_μm": 20, "efficiency_of_an_ideal_solar_cell_0.5_μm_thick_by_direct_absorption_percent": 31.3}, "structure": {"cell": {"a": 15.293, "b": 3.977, "c": 10.394, "beta": 116.97}, "sites": [["Pr", "4i", 0.1395, 0, 0.2962], ["Sm", "4i", 0.4078, 0, 0.0535], ["Cl", "4i", 0.0544, 0, 0.7386], ["Cl", "4i", 0.2301, 0, 0.1141], ["Cl", "4i", 0.3469, 0, 0.4868]], "relaxed_in": "r²SCAN+rVV10", "starting_structure": "a calculated one from the Alexandria database"}, "ground_state": {"method": "r²SCAN+rVV10", "program": "our DFT code", "energy_above_hull_meV_per_atom": 1, "magnetic_order_without_4f_moments": "none"}, "notes_on_the_results": {"notes": ["Every transition is moved up by 0.38 eV, which makes the least direct gap 1.12 eV, as in HSE06. The band gap in HSE06 is 1.08 eV, and without phonons nothing is absorbed between the two.", "The transition across r²SCAN+rVV10's least direct gap, at a point near k = (0, 0.35, 0), is weak: its Kane energy 2|p|²/m is 0.05 eV, as a mean over polarisations. The first transition at that point whose mean Kane energy is 1 eV or more lies 2.80 eV higher.", "Some polarisation reaches 1 per μm at 1.12 eV, and at 1.23 eV all of them do, a spread of 0.11 eV. The first polarisation lies at 5° from a and the last at 14° from c, 71° apart.", "Up to 8 eV, the mean ε₂, smoothed by 0.1 eV, has peaks of 7.4 at 1.5 eV, 8.3 at 1.9 eV, 5.7 at 2.7 eV and 3.4 at 4.9 eV.", "Light of 589 nm lies above the direct gap, so the index there is the real part of a complex one, which we haven't tested and which can change fast with the wavelength. The mean index doesn't rise from 656 nm to 486, where it is 3.09 and 2.52, so it has no Abbe number.", "Sunlight (AM1.5G) offers 44.7 mA/cm² above the band gap of 1.08 eV, of which a film 500 nm thick on a mirror, with no reflection at its front, absorbs 43.5. With only the radiative loss of a perfect absorber with that gap, a film's efficiency would be 31.3%."]}, "run_times": {"this_property": ["Our DFT code, HSE06 single point with band energies (10 atoms, 81 k-points, bands at 10 k-points): 6.2 min on 16 vCPUs (Intel Xeon).", "Our DFT code, r²SCAN+rVV10 single point with independent-particle optics (10 atoms, 108 k-points, 114 bands, k·p interpolation between the k-points): 2.5 min on 4 vCPUs (Intel Xeon).", "Our DFT code, r²SCAN+rVV10 single point with independent-particle optics (10 atoms, 108 k-points, 1 k-point for the optics, 36 empty bands): 1.7 min on 4 vCPUs (Intel Xeon).", "Together these used 1.9 vCPU-hours."]}}